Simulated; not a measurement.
{"formula": "MgCo2V2O8", "space_group": "Pm", "property": "magnetic ground state among collinear orders", "method": {"name": "r²SCAN+U (U = 2.3 eV on Co and 1 eV on V)", "program": "dft", "known_error": "On oxides and halides with a U in our tests, it told rightly whether a magnet has a net moment or is an antiferromagnet in 158 of 184, missed measured ordered moments by 0.3 μB on average, and gave an order to 10 of 11 that really have none. Its competing phases and elements may have used any of our builds. Put on one zero, their energies agreed within 0.13 meV per atom in nine of ten, but about one magnetic run in fifty ended in another state."}, "notes": ["The moments are spins alone, and a site's is that within a sphere whose radius is about 0.4 of its atom's shortest bond.", "A label such as V1 counts that element's sites, in the structure's order.", "The crystal's structure is within 0.1 Å of space group Amm2.", "In our tests on oxides, the gap in r²SCAN with a U missed measured ones by 0.5 eV on average, and was about as often too wide as too narrow.", "With a U, an order of the d orbitals can distort a crystal far more than it really does."], "caution": "Some of these results are doubtful; see the notes after them.", "structure": {"cell": {"a": 5.134, "b": 6.327, "c": 5.16, "beta": 113.72}, "sites": [["Mg", "1a", 0, 0, 0], ["Co", "2c", 0.3364, 0.2573, 0.6582], ["V", "1a", 0.6822, 0, 0.3121], ["V", "1b", 0.982, 0.5, 0.0154], ["O", "1a", 0.0602, 0, 0.4213], ["O", "1a", 0.5731, 0, 0.9353], ["O", "1b", 0.1164, 0.5, 0.3783], ["O", "1b", 0.6186, 0.5, 0.8842], ["O", "2c", 0.0953, 0.2756, 0.9002], ["O", "2c", 0.566, 0.2089, 0.4245]], "relaxed_in": "r²SCAN+U (U = 2.3 eV on Co and 1 eV on V)", "starting_structure": "a calculated one from the Materials Project"}, "values": {"magnetic_order": "ferromagnetic", "kind_of_order_is_decided_in_this_method": false, "net_moment_μB_per_formula_unit": 6.0, "magnetisation_T": 0.46, "site_moments_μB": {"Co": 2.59, "V1": 0.04, "V2": 0.07, "O1": 0.04, "O2": 0.04, "O3": 0.03, "O4": 0.03}, "list_of_orders": [{"order": "parallel spins", "energy_meV_per_magnetic_atom": 0}, {"order": "spins opposed in none of the Co–Co pairs at 3.07 Å, all at 3.26 Å, all at 5.13 Å and all at 5.16 Å", "energy_meV_per_magnetic_atom": 0.1}, {"order": "spins opposed in none of the Co–Co pairs at 3.07 Å, all at 3.26 Å, none at 5.13 Å and none at 5.16 Å", "energy_meV_per_magnetic_atom": 0.2}, {"order": "spins opposed in none of the Co–Co pairs at 3.07 Å, all at 3.26 Å, none at 5.13 Å and all at 5.16 Å", "energy_meV_per_magnetic_atom": 0.4}, {"order": "spins opposed in all of the Co–Co pairs at 3.07 Å, none at 3.26 Å, all at 5.13 Å and all at 5.16 Å", "energy_meV_per_magnetic_atom": 1.6}]}, "ground_state": {"method": "r²SCAN+U", "program": "dft", "energy_above_hull_meV_per_atom": 84}, "notes_on_the_results": {"notes": ["By their coarse meshes of k-points, the list's energies can be several meV off.", "The crystal's relaxation began in space group Amm2 with 13 atoms in the primitive cell, and didn't keep that symmetry.", "Another structure of this formula, one from the Materials Project in space group C2/m, lies 65 meV per atom below the crystal.", "The magnetic order is undecided, since the lowest states are too close to rank with confidence. One of them has opposed spins and no net moment, and the values are for another.", "This is the lowest state found from 18 collinear starts. The list's distances and energies, per Co, are from rougher runs with fewer k-points, on the structure relaxed from parallel spins. With the two compared states relaxed and with the full k-points, the best other state lies 0.1 meV per Co higher. The gap depends on the order: in r²SCAN+U and on the same k-points, another state, with opposed spins and no net moment, has a gap that is 0.06 eV wider. In the rougher runs, an opposed order at +1.9 meV per Co has a gap in r²SCAN+U that is 0.12 eV wider than parallel spins'. The list leaves out further states, from +0.6 up.", "The electrons with a U may settle in several states, and this is the lowest that a search found in this cell. The orbitals with a U have less symmetry than the starting structure, and the atoms were free to follow."]}}